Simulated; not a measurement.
{"formula": "BaAgGa11", "space_group": "C2/m", "property": "electric field gradients and quadrupole couplings", "method": {"name": "r²SCAN", "program": "dft", "known_error": "In our tests on 74 crystals, 83 quadrupole couplings of various elements lay typically 10% from the measured ones, and within 25% four times in five, though small ones can be far off."}, "notes": ["The gradients are for atoms at rest. Vzz is the tensor's principal value of largest size. A coupling is the size of eQVzz/h, for the isotope's tabulated quadrupole moment Q (Stone, IAEA, INDC(NDS)-0833, 2021). A site's number counts its element's sites in the structure's order."], "caution": "Some of these results are doubtful; see the notes after them.", "values": {"sites": {"Ba": {"Vzz_1e21_V_per_m2": 4.24, "asymmetry": 1.0, "isotope": "137Ba", "quadrupole_coupling_size_MHz": 24.2, "highest_NQR_line_MHz": 14.0}, "Ag": {"Vzz_1e21_V_per_m2": 1.9, "asymmetry": 0.46}, "Ga1": {"Vzz_1e21_V_per_m2": -3.07, "asymmetry": 0.87, "Vzz_axis": "at 17° to its shortest bond (to Ag)", "isotope": "69Ga", "quadrupole_coupling_size_MHz": 12.7, "highest_NQR_line_MHz": 7.11}, "Ga2": {"Vzz_1e21_V_per_m2": -4.72, "asymmetry": 0.96, "Vzz_axis": "at 26° to its shortest bond (to Ga)", "isotope": "69Ga", "quadrupole_coupling_size_MHz": 19.5, "highest_NQR_line_MHz": 11.2}, "Ga3": {"Vzz_1e21_V_per_m2": 1.86, "asymmetry": 0.98, "isotope": "69Ga", "quadrupole_coupling_size_MHz": 7.7, "highest_NQR_line_MHz": 4.43}, "Ga4": {"Vzz_1e21_V_per_m2": -4.45, "asymmetry": 0.13, "Vzz_axis": "at 41° to its shortest bond (to Ga)", "isotope": "69Ga", "quadrupole_coupling_size_MHz": 18.4, "highest_NQR_line_MHz": 9.22}}}, "structure": {"cell": {"a": 5.301, "b": 12.711, "c": 8.118, "beta": 109.39}, "sites": [["Ba", "2a", 0, 0, 0], ["Ag", "2d", 0, 0.5, 0.5], ["Ga", "2c", 0, 0, 0.5], ["Ga", "4e", 0.25, 0.25, 0], ["Ga", "8j", 0.1263, 0.3839, 0.2422], ["Ga", "8j", 0.1864, 0.179, 0.3654]], "relaxed_in": "r²SCAN", "starting_structure": "a calculated one from the Alexandria database"}, "ground_state": {"method": "r²SCAN", "program": "dft", "energy_above_hull_meV_per_atom": 128, "magnetic_order": "none"}, "notes_on_the_results": {"notes": ["At Ga3, a coarser mesh of k-points changes the gradient by 14%.", "By Löwdin's projections, Ga1's p orbital along the axis of Vzz holds 0.77 electrons, and the two across it 0.67 each on average; Ga2's p orbital along the axis of Vzz holds 0.68 electrons, and the two across it 0.58 each on average; Ga4's p orbital along the axis of Vzz holds 0.69 electrons, and the two across it 0.57 each on average. These counts move charge from anions to cations, so they compare only between sites with like neighbours, and to about 0.03 electron. In our tests an imbalance of under 0.2 electron followed the gradient poorly.", "At Ba and Ag, a coarser mesh of k-points may change the gradient by up to a quarter, or by 0.04 × 10²¹ V/m² where it is small.", "Where the asymmetry is near 1, Vzz's sign and axis say little."]}, "run_times": {"this_property": ["r²SCAN single point with electric field gradients, 2 runs (13 atoms): 12 s (360 k-points) and 50 s (768 k-points) on 16 vCPUs.", "r²SCAN single point (13 atoms, 360 k-points): 21 s on 16 vCPUs (AMD EPYC).", "Together these used 22 vCPU-minutes."]}}